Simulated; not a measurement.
{"formula": "BaGaB4O8(OH)·H2O", "space_group": "C2/c", "property": "a calculation that gave no result", "of": {"calculation": "Bader's analysis"}, "method": {"name": "Bader's analysis, for the crystal as relaxed in r²SCAN", "program": "dft"}, "notes": ["The remaining notes are on the crystal's structure and ground state.", "The gap in r²SCAN is typically 20 to 30% too narrow, by our tests."], "structure": {"cell": {"a": 12.432, "b": 7.144, "c": 19.398, "beta": 107.2}, "sites": [["Ba", "8f", 0.2059, 0.1757, 0.1023], ["Ga", "8f", 0.1457, 0.1819, 0.4413], ["H", "8f", 0.0426, 0.2039, 0.202], ["H", "8f", 0.0993, 0.0817, 0.7942], ["H", "8f", 0.1528, 0.1923, 0.7424], ["B", "8f", 0.0105, 0.4881, 0.0781], ["B", "8f", 0.0526, 0.1916, 0.928], ["B", "8f", 0.153, 0.2556, 0.6033], ["B", "8f", 0.1657, 0.2292, 0.2949], ["O", "8f", 0.0122, 0.3056, 0.4378], ["O", "8f", 0.0549, 0.1293, 0.5903], ["O", "8f", 0.0764, 0.3833, 0.928], ["O", "8f", 0.101, 0.1706, 0.3358], ["O", "8f", 0.1198, 0.4531, 0.5972], ["O", "8f", 0.1243, 0.2292, 0.2203], ["O", "8f", 0.129, 0.2026, 0.7862], ["O", "8f", 0.1446, 0.0799, 0.9505], ["O", "8f", 0.2131, 0.2074, 0.551], ["O", "8f", 0.2247, 0.2109, 0.6769]], "relaxed_in": "r²SCAN", "starting_structure": "a calculated one from the Materials Project"}, "ground_state": {"method": "r²SCAN", "program": "dft", "energy_above_hull_meV_per_atom": 1, "magnetic_order": "none"}, "notes_on_the_results": {"notes": ["The DFT code has no result, since this run didn't finish."]}, "run_times": {"this_calculation": ["r²SCAN single point with Bader charges, stopped by an error, 3 runs (76 atoms, 54 k-points): 3.3 to 5.9 min each on 16 vCPUs, summing to 13 min."]}}